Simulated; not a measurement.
{"formula": "BaSr5Te6", "space_group": "C2/m", "property": "surface energy and band edges", "of": {"face": "(1 0 -1)", "termination": "BaSr5Te6, with BaSr5Te6 at 3.36 Å beneath it as cut"}, "method": {"name": "r²SCAN+rVV10 on a slab, with HSE06 for the band edges that are marked so", "program": "dft", "known_error": "In our tests on ten faces, ionisation energies were on average 0.4 eV off in HSE06 and 0.8 in r²SCAN, and up to 1.1 and 1.7 too low (MgO), and seven faces' affinities 0.3 and 0.4 eV off on average, and up to 0.9 and 1.2; the surface energy is untested."}, "notes": ["The cut breaks 7.4 Sr–Te (3.30 to 3.37 Å) and 1.5 Ba–Te (3.43 Å) bonds per nm², for the two new faces together.", "The slab is bare and stoichiometric. A learned potential (PET-OMat) chose its cut and starting positions, from which r²SCAN+rVV10 relaxed it, with its middle held. A reconstruction may have been missed.", "The remaining notes are on the crystal's structure and ground state.", "The gap in r²SCAN+rVV10 is typically 20 to 30% too narrow, by our tests.", "With spin–orbit coupling a gap in r²SCAN+rVV10 is usually too narrow, so it needn't be nearer the real one than the gap without."], "values": {"surface_energy_J_per_m2": 0.42, "ionisation_energy_eV": 4.65, "electron_affinity_eV": 2.61, "ionisation_energy_hse06_eV": 4.85, "electron_affinity_hse06_eV": 2.44, "gap_at_face_eV": 2.04, "tensile_surface_stress_averaged_over_directions_N_per_m": 0.6, "outer_atoms_move_out_from_slab_middle_A": {"Te": 0.04, "Ba": 0.04, "Sr": -0.11}}, "structure": {"cell": {"a": 8.24, "b": 14.271, "c": 8.238, "beta": 109.49}, "sites": [["Ba", "2a", 0, 0, 0], ["Sr", "2d", 0, 0.5, 0.5], ["Sr", "4g", 0, 0.3328, 0], ["Sr", "4h", 0, 0.1651, 0.5], ["Te", "4i", 0.2562, 0, 0.746], ["Te", "8j", 0.2446, 0.3296, 0.7455]], "relaxed_in": "r²SCAN+rVV10", "starting_structure": "a calculated one from the Alexandria database", "slab": {"atoms": 72, "thickness_A": 20.2, "surface_cell": {"a": 9.51, "b": 14.27, "gamma": 90.0}}}, "ground_state": {"method": "r²SCAN+rVV10", "program": "dft", "energy_above_hull_meV_per_atom": 7, "magnetic_order": "none"}, "notes_on_the_results": {"notes": ["The values leave out spin–orbit coupling, which takes the crystal's gap from 2.04 to 1.77 eV, and can move both band edges."]}, "run_times": {"this_property": ["The learned potential PET-OMat, first guess at the structure, which DFT may not use (12 atoms): 8 s on 4 vCPUs (AMD EPYC).", "The learned potential PET-OMat, screening and relaxations of candidate slabs, 3 runs (at most 128 atoms): from 25 s (1 face) to 5.3 min (17 faces) on 16 vCPUs (AMD EPYC), summing to 6.4 min.", "r²SCAN+rVV10 relaxation in a fixed cell, 6 runs (4 k-points, cell with vacuum): from 27 s (36 atoms, 4 steps) to 1.8 min (72 atoms, 5 steps) on 16 vCPUs, summing to 7.1 min.", "r²SCAN+rVV10 single point, 9 runs (cell with vacuum): from 14 s (36 atoms, 2 k-points) to 85 s (72 atoms, 4 k-points) on 16 vCPUs, summing to 6.3 min.", "r²SCAN+rVV10 single point, 3 runs (12 atoms): from 14 s (48 k-points) to 15 s (32 k-points) on 4 vCPUs (AMD EPYC), summing to 43 s.", "r²SCAN+rVV10 single point with band energies, 3 runs (cell with vacuum): from 1.9 min (72 atoms, 6 k-points, bands at 12 k-points) to 3.7 min (60 atoms, 6 k-points, bands at 17 k-points) on 16 vCPUs, summing to 7.7 min.", "r²SCAN+rVV10 single point with band energies (12 atoms, 3×3×3 k-mesh, bands at 1 k-point): 8 s on 4 vCPUs (AMD EPYC).", "HSE06 single point with band energies, 2 runs (12 atoms, 3×3×3 k-mesh): 34 s (bands at 1 k-point) and 38 s (bands at 4 k-points) on 16 vCPUs (AMD EPYC).", "HSE06 single point, 3 runs (2 k-points, cell with vacuum): from 36 s (36 atoms) to 2.7 min (48 atoms) on 16 vCPUs, summing to 5.0 min.", "Together these used 9.1 vCPU-hours.", "These runs were for 3 cuts of its faces together."]}}